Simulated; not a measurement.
{"formula": "NpHfSe4", "space_group": "Imma", "property": "band gap", "method": {"name": "HSE06, without phonons or spin–orbit coupling", "program": "dft", "known_error": "In our tests HSE06 gave no result for about one crystal in 500."}, "notes": ["The remaining notes are on the crystal's structure and ground state.", "A partly filled 5f shell has several states in r²SCAN, and a calculation can end in one that is up to 0.1 eV per atom above the lowest, with another gap and another ranking of the magnetic orders.", "The ground state's moments on neptunium are the spins alone, without the orbital moments that spin–orbit coupling brings. The real moments on neptunium, and their order, may be quite different, or they may vanish.", "r²SCAN puts the filled 5f levels of neptunium too high and the empty ones too low, so the real gap may be much wider than r²SCAN's.", "With spin–orbit coupling a gap in r²SCAN+rVV10 is usually too narrow, so it needn't be nearer the real one than the gap without.", "r²SCAN+rVV10 can choose the wrong magnetic order, or give one to a crystal that really has none."], "caution": "The crystal's structure or ground state is in some doubt; see the notes after the results.", "values": {"band_gap_eV": null}, "structure": {"cell": {"a": 7.57, "b": 8.287, "c": 11.067}, "sites": [["Np", "4a", 0, 0, 0], ["Hf", "4c", 0.25, 0.25, 0.25], ["Se", "8h", 0, 0.0213, 0.2542], ["Se", "8i", 0.2536, 0.25, 0.0088]], "relaxed_in": "r²SCAN+rVV10", "starting_structure": "a calculated one from the Alexandria database"}, "ground_state": {"method": "r²SCAN+rVV10", "program": "dft", "energy_above_hull_meV_per_atom": 73, "band_gap_eV": 0.97, "band_gap_with_spin_orbit_eV": 0.82, "magnetic_order": "antiferromagnetic"}, "notes_on_the_results": {"notes": ["HSE06 gave no result. The electrons did not reach self-consistency.", "The remaining notes are on the crystal's structure and ground state.", "The ground state's band edges weren't searched for again with spin–orbit coupling, so its gap with that may be too wide."]}, "run_times": {"this_property": ["HSE06 single point with band energies, with its SCF unconverged, 4 runs (24 atoms, 15 k-points, bands at 5 k-points, spin-polarised): 2.2 to 4.9 min each on 32 vCPUs (AMD EPYC), summing to 14 min.", "PBEsol+U single point, 2 runs (24 atoms, 4 k-points, spin-polarised): 99 s to 5.0 min each on 16 vCPUs.", "PBEsol+U single point (24 atoms, 4 k-points, spin-polarised): 21 s on 4 vCPUs (AMD EPYC).", "PBEsol+U search for the lowest filling of the orbitals (24 atoms, 4 k-points, spin-polarised, light settings): 5.6 min on 4 vCPUs (AMD EPYC).", "Together these used 9.5 vCPU-hours."]}}